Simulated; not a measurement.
{"formula": "Tl2MgCl3F", "space_group": "Immm", "property": "relaxed structure and formation energy", "method": {"name": "r²SCAN+rVV10", "program": "our DFT code"}, "notes": ["A learned potential took the relaxation's first steps, and DFT finished it. No distortion of lower symmetry was looked for, except any that an order of spins or orbitals brings, so the crystal may be unstable against one.", "The values with spin–orbit coupling rest on a further run, with no atom moved. All the others leave it out. In our tests on six compounds, our DFT code and VASP differed by 0.01 eV per atom on average in the coupling's effect on the formation energy.", "The hull is built from a list of measured and predicted phases of these elements, in the same method. Most of those were relaxed by a learned potential and then loosely by DFT, which in a few left the potential's cell as it was.", "Without spin–orbit coupling, which lowers free atoms of Tl, Pb, Bi and Po, the cohesive energy is too high.", "A label such as Cl1 counts that element's sites, in the structure's order.", "The formation energy is relative to hcp Tl, hcp Mg, Cl₂ molecules and F₂ molecules.", "Our list of phases has no other structure of this formula, so none was compared.", "Without spin–orbit coupling, the gap in r²SCAN+rVV10 of a halide of Tl or Pb is typically about 10% too narrow.", "With spin–orbit coupling a gap in r²SCAN+rVV10 is usually too narrow, so it needn't be nearer the real one than the gap without."], "structure": {"cell": {"a": 3.876, "b": 5.126, "c": 16.587}, "sites": [["Tl", "4i", 0, 0, 0.3484], ["Mg", "2a", 0, 0, 0], ["Cl", "2d", 0.5, 0, 0.5], ["Cl", "4i", 0, 0, 0.1532], ["F", "2b", 0, 0.5, 0.5]], "relaxed_in": "r²SCAN+rVV10", "before_relaxation": {"source": "a calculated one from the Alexandria database", "space_group": "Immm", "cell": {"a": 3.971, "b": 5.216, "c": 17.005}, "sites": [["Tl", "4i", 0, 0, 0.35], ["Mg", "2a", 0, 0, 0], ["Cl", "2d", 0.5, 0, 0.5], ["Cl", "4i", 0, 0, 0.1513], ["F", "2b", 0, 0.5, 0.5]]}}, "values": {"formation_energy_eV_per_atom": -1.968, "energy_above_hull_meV_per_atom": 43, "cohesive_energy_eV_per_atom": 3.59, "band_gap_eV": 2.71, "gap_is_direct": false, "least_direct_gap_eV": 2.96, "density_g_per_cm3": 5.63, "volume_Å3_per_atom": 23.54, "magnetic_order": "none", "formation_energy_with_spin_orbit_eV_per_atom": -1.916, "band_gap_with_spin_orbit_eV": 2.45, "least_direct_gap_with_spin_orbit_eV": 2.7, "dimensions_of_bonding": 3, "is_polar": false, "nearest_neighbours_Å": {"Mg–F": 1.94, "Mg–Cl": 2.54, "Tl–Cl": 3.17}, "neighbours": {"Tl": "7 Cl (2 at 3.17, 4 at 3.21 and 1 at 3.24 Å)", "Mg": "2 F at 1.94 Å (180° apart) and 4 Cl (2 at 2.54 and 2 at 2.56 Å) [MgF₂Cl₄ octahedron]", "Cl1": "2 Mg at 2.56 Å (180° apart) and 4 Tl at 3.17 Å", "Cl2": "1 Mg at 2.54 Å and 5 Tl (4 at 3.21 and 1 at 3.24 Å)", "F": "2 Mg at 1.94 Å (180° apart)"}, "shortest_distances_of_other_pairs_Å": {"Tl–F": 3.59, "Tl–Tl": 3.88, "Mg–Mg": 3.88}, "lowest_mixture_of_other_formulas": [{"formula": "TlCl", "space_group": "Pm-3m", "share_of_atoms": 0.429, "formation_energy_eV_per_atom": -1.214, "structure_is_from": "the Materials Project"}, {"formula": "TlMgCl3", "space_group": "Pnma", "share_of_atoms": 0.357, "formation_energy_eV_per_atom": -1.85, "structure_is_from": "OQMD"}, {"formula": "MgF2", "space_group": "P4_2/mnm", "share_of_atoms": 0.214, "formation_energy_eV_per_atom": -3.872, "structure_is_from": "the Materials Project"}], "energy_above_that_mixture_meV_per_atom": 43}, "notes_on_the_results": {"notes": ["Through its 7 Cl, Tl shares faces with 2 Tl, edges with 7 Tl and 4 Mg, and corners with 6 Tl and 1 Mg. Through its 4 Cl and 2 F, Mg shares edges with 8 Tl, and corners with 2 Tl and 4 Mg (Mg–F/Cl–Mg 180°).", "No moments survive from a start with parallel spins.", "The band gap is indirect, from a point near k = (0, 0.5, 0) to the zone-boundary point k = (0.5, 0, 0.5). The least direct gap lies at the zone-boundary point k = (0.5, 0, 0.5). Here k is in the reciprocal axes of the conventional cell."], "on_the_method": {"known_error": "On compounds with a large volume per atom in our tests, it missed measured formation enthalpies by 0.06 eV per atom and volumes by 1.7% on average. Its competing phases and elements may have used any of our builds. Put on one zero, their energies agreed within 0.13 meV per atom in nine of ten, but about one magnetic run in fifty ended in another state."}}, "run_times": {"relaxation_and_ground_state": ["The learned potential PET-MAD, first guess at the structure, which DFT may not use (7 atoms): 11 s on 4 vCPUs (AMD EPYC).", "Our DFT code, r²SCAN+rVV10 single point, 2 runs (7 atoms): 6 s (36 k-points) and 13 s (64 k-points, spin-polarised) on 4 vCPUs (Intel Xeon).", "Our DFT code, r²SCAN+rVV10 relaxation (7 atoms, 64 k-points, 6 steps): 13 s on 4 vCPUs (Intel Xeon).", "Our DFT code, r²SCAN+rVV10 relaxation (7 atoms, 240 k-points, 4 steps): 10 s on 16 vCPUs (Intel Xeon).", "Our DFT code, r²SCAN+rVV10 single point with band energies, 3 runs (7 atoms, 64 k-points): from 8 s (bands at 20 k-points) to 13 s (bands at 79 k-points) on 4 vCPUs (Intel Xeon), summing to 31 s.", "Our DFT code, r²SCAN+rVV10+SOC single point with band energies (7 atoms, 36 k-points, bands at 9 k-points): 12 s on 4 vCPUs (Intel Xeon).", "Our DFT code, r²SCAN+rVV10+SOC single point with band energies (7 atoms, 36 k-points, with a search for the band edges over many further k-points): 8 s on 16 vCPUs (Intel Xeon).", "Together these used 11 vCPU-minutes."]}}